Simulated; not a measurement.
{"formula": "Ba2CuUO6", "space_group": "I4/m", "property": "Bader charges", "method": {"name": "r²SCAN+U (U = 3 eV on Cu), with Bader's analysis of the density", "program": "our DFT code", "known_error": "In our tests on over 100 crystals, our DFT code's and VASP's mean charges of an element differed by 0.01 e in the median, and by about 0.3 e at most, in perchlorates, where our DFT code's match a calculation with all the electrons."}, "notes": ["A Bader charge is not an oxidation state: in a salt it's usually smaller, and in an alloy it also counts how the atoms share the space.", "Our own script averages the atoms' charges, and gives any maximum of the density on a bond between two like atoms of a non-metal or metalloid to those atoms.", "The values leave out spin–orbit coupling.", "The remaining notes are on the crystal's structure and ground state.", "In our tests on ten oxides and oxychlorides of divalent Cu, the gap in r²SCAN with a U missed measured ones by 0.4 eV on average, and was from 1.0 too narrow to 0.4 too wide.", "With spin–orbit coupling a gap in r²SCAN+U is usually too narrow, so it needn't be nearer the real one than the gap without.", "r²SCAN+U can choose the wrong magnetic order, or give one to a crystal that really has none."], "structure": {"cell": {"a": 5.769, "c": 8.943}, "sites": [["Ba", "4d", 0, 0.5, 0.25], ["Cu", "2a", 0, 0, 0], ["U", "2b", 0, 0, 0.5], ["O", "4e", 0, 0, 0.2735], ["O", "8h", 0.2213, 0.265, 0]], "relaxed_in": "r²SCAN+U (U = 3 eV on Cu)", "starting_structure": "a calculated one from the Materials Project"}, "values": {"mean_charges_e": {"Ba": 1.61, "Cu": 1.23, "U": 2.87, "O": -1.22}, "mean_basin_volumes_Å3": {"Ba": 22.7, "Cu": 9.4, "U": 13.6, "O": 13.4}}, "ground_state": {"method": "r²SCAN+U", "program": "our DFT code", "energy_above_hull_meV_per_atom": 16, "magnetic_order": "antiferromagnetic"}, "run_times": {"this_property": ["Our DFT code, r²SCAN+U single point with Bader charges (20 atoms, 216 k-points, spin-polarised): 72 s on 16 vCPUs (AMD EPYC)."]}}